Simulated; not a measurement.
{"formula": "SiSeS", "space_group": "Cmmm", "property": "point defect", "of": {"defect": "interstitial H"}, "method": {"name": "HSE06 supercell at one k-point, with the atoms held where r²SCAN+rVV10 left them after a search in PBEsol, and corrected for its size", "program": "VASP 6.6.1, with our DFT code for the band gap and the permittivities, and pydefect 0.10.1 for the correction", "known_error": "Hydrogen's levels were 0.09 eV from measured ones on average in eight semiconductors, though in wide gaps it came out deep where a shallow state is also seen."}, "notes": ["Charges from +1 to −3 were calculated, in a supercell of 48 atoms whose images lie 11.0 Å apart. There, at one mean-value k-point, away from Γ, VASP relaxed 17 defect structures with PBEsol, and then, with r²SCAN+rVV10, the best at each charge that the defect held. A relaxation stops, often at its first step in the second functional, once it is predicted to gain under 4 meV more in the first or 8 meV in the second, and that gain is counted. One that runs out of steps may have up to 50 meV left. The size correction (after Kumagai and Oba) uses a static permittivity of 3.8 to 8.2 by axis.", "Only its likeliest places were calculated, so a lower one may have been missed. Only the nearest neighbours are listed, so longer bonds may be left out.", "The remaining notes are on the crystal's structure and ground state.", "The gap in r²SCAN+rVV10 is typically 20 to 30% too narrow, by our tests."], "caution": "Some of these results are doubtful; see the notes after them.", "structure": {"cell": {"a": 9.968, "b": 8.499, "c": 3.508}, "sites": [["Si", "4g", 0.139, 0, 0], ["Se", "4h", 0.2869, 0, 0.5], ["S", "4i", 0, 0.1907, 0]], "relaxed_in": "r²SCAN+rVV10", "starting_structure": "a calculated one from the Alexandria database"}, "values": {"host_band_gap_eV": 3.04, "stable_charges": [1, -1], "transition_levels": [{"charges": "+1/-1", "above_valence_band_eV": 1.8, "below_conduction_band_eV": 1.24}]}, "ground_state": {"method": "r²SCAN+rVV10", "program": "our DFT code", "energy_above_hull_meV_per_atom": 16, "magnetic_order": "none"}, "notes_on_the_results": {"notes": ["VASP then ran HSE06 on three of the defect's structures and on the perfect cell, with the atoms held. Those are the states that were stable in r²SCAN or might become so, and the hybrid hasn't tested any other charge. The valence-band top is the perfect cell's highest level, moved by r²SCAN's step from its k-point to the true top, and the gap of 3.0 eV is HSE06's by our DFT code.", "As the Fermi level rises through the gap, the defect's charge goes from +1 to −1. (+1/−1) lies 1.80 eV above the valence-band top and 1.24 eV below the conduction-band bottom. It takes more than one electron at once (negative U), and there the charge 0 lies 0.50 eV higher.", "Counting from the valence-band top, the study from r²SCAN+rVV10's energies, in the same gap, has (+1/−1) at 1.73 eV.", "At a charge of +1, it has 1 S at 1.50 Å. At a charge of −1, it has 2 Si at 1.63 to 1.87 Å, and one Si atom has moved 0.8 Å towards it.", "HSE06 often makes so wide a gap too narrow, by a few tenths of an eV or, in the widest, by over 2 eV, so levels may lie further from one edge or both than is given, and one just inside the true gap may be missed."]}, "run_times": {"this_property": ["Our DFT code, r²SCAN single point, 2 runs (6 atoms): 6 s (64 k-points) and 10 s (288 k-points) on 4 vCPUs (AMD EPYC).", "Our DFT code, r²SCAN single point with band energies, 2 runs (6 atoms, 64 k-points): 6 s (bands at 11 k-points) and 10 s (bands at 95 k-points) on 4 vCPUs (AMD EPYC).", "Our DFT code, HSE06 single point with band energies (6 atoms, 64 k-points, bands at 2 k-points): 22 s on 16 vCPUs (Intel Xeon).", "Our DFT code, r²SCAN single point with band energies (6 atoms, 128 k-points, bands at 4 k-points): 6 s on 4 vCPUs (Intel Xeon).", "Our DFT code, r²SCAN DFPT Γ-point phonons, permittivity and Born charges with their ground state (6 atoms, 96 k-points, 324-point k-mesh for the density and further k-points of its own for the field's response): 41 s on 16 vCPUs (Intel Xeon).", "pydefect, finite-size charge corrections, 25 runs: 2 to 3 s each on 4 vCPUs (AMD EPYC), summing to 54 s.", "Its runs, timed or not, include those on the perfect crystal, and the semilocal search for the defect's structures."]}}